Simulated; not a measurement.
{"formula": "Ti5MnCo6", "space_group": "Cmmm", "property": "plasma frequency and Fermi velocity", "method": {"name": "r²SCAN", "program": "The DFT code and BoltzTraP2 26.3.1", "known_error": "In our tests on 28 metals, its plasma frequencies missed the measured ones by 13% in the median and were mostly too high, most of all in the magnets Fe and FeSn, at 1.7 and 2.6 times the measured."}, "notes": ["BoltzTraP2 interpolated the bands from 605 irreducible k-points. The sums over the Fermi surface are at 300 K, without spin–orbit coupling. The plasma frequency is Drude's, unscreened. All electrons are taken to have one mean free path λ, which isn't calculated. Correlations that make electrons heavier are left out.", "These are the figures of the magnetic order that is given, and can change much with that order.", "The remaining notes are on the crystal's structure and ground state.", "r²SCAN puts the magnetic metals Cr, Fe and Co too low in energy beside many of their compounds, so one that has been made can seem unstable, most of all where that element is among its competing phases.", "r²SCAN can give a metal moments that are too large, or that the real one lacks, and can choose the wrong order."], "structure": {"cell": {"a": 4.201, "b": 12.599, "c": 5.938}, "sites": [["Ti", "2a", 0, 0, 0], ["Ti", "4i", 0, 0.3328, 0], ["Ti", "4j", 0, 0.3376, 0.5], ["Mn", "2d", 0, 0, 0.5], ["Co", "4l", 0, 0.5, 0.2456], ["Co", "8n", 0, 0.1686, 0.2501]], "relaxed_in": "r²SCAN", "starting_structure": "a calculated one from the Alexandria database"}, "values": {"plasma_frequency_eV": 2.92, "rms_fermi_velocity_1e5_m_per_s": 3.09, "resistivity_times_mean_free_path_1e-16_ohm_m2": 19.5, "lowest_plasma_frequency_eV": 2.85, "highest_plasma_frequency_eV": 3.01, "resistivity_times_mean_free_path_along_best_axis_1e-16_ohm_m2": 18.2, "resistivity_times_mean_free_path_along_worst_axis_1e-16_ohm_m2": 20.3, "spin_polarisation_of_current_percent": 33}, "ground_state": {"method": "r²SCAN", "program": "dft", "energy_above_hull_meV_per_atom": 3, "magnetic_order": "ferromagnetic"}, "notes_on_the_results": {"notes": ["The plasma frequency is 3.01 eV along a, 2.88 along b and 2.85 along c, with a root mean square of 2.92.", "The resistivity times λ is 18.2 × 10⁻¹⁶ Ω m² along a, 20.2 along c and 20.3 along b, with a harmonic mean of 19.5.", "The mean plasma frequency is 2.38 eV for the majority spin and 1.69 eV for the minority spin, which add in squares. In these sums the two spins have 0.38 and 0.07 states per eV and atom, with root-mean-square velocities of 2.74 and 4.48 × 10⁵ m/s. With one relaxation time, the current's spin polarisation is 33%, in favour of the majority spin."]}, "run_times": {"this_property": ["r²SCAN single point with band energies, 6 runs (12 atoms, 540 k-points, spin-polarised): from 25 s (bands at 99 k-points) to 42 s (bands at 320 k-points) on 16 vCPUs (AMD EPYC), summing to 3.4 min.", "BoltzTraP2, band interpolation and Boltzmann transport, 3 runs (12 atoms): from 5 s (14 bands, 99 irreducible k-points) to 7 s (15 bands, 605 irreducible k-points) on 4 vCPUs (AMD EPYC), summing to 18 s.", "Together these used 55 vCPU-minutes."]}}